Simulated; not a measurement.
{"film": "amorphous In–Ga–Zn oxide (In:Ga:Zn = 3:2:1)", "defect": "an oxygen vacancy", "method": "Plane-wave PAW DFT in VASP 6.6.1, with the potentials In_d, Ga_d_GW, Zn, O and H, at 450 eV, in a periodic amorphous cell of about 72 metal atoms, made self-consistent at the one k-point (¼, ¼, ¼). Each run begins with a rough one in PBEsol, which in a charged cell gives a BRMIX warning, as it starts from neutral atoms. Every run is a single point at a structure that r²SCAN relaxed in our DFT code, in a cell that a learned potential had quenched. A defect's structure is a minimum from a search about one site. It needn't be the lowest there, nor its charge the stable one. The cell has one defect for about 100 O, and a uniform background cancels any charge. Its O are matched to the perfect film's by the least movement, which also names any vacant site, and a distance from the defect is from the nearest of that site and its H. The O K edge is the absorption of X-rays by one O's 1s electron, in the dipole approximation, as the mean of three polarisations. The cell is made self-consistent, without spin, with a whole 1s electron or half of one taken from that O and from the cell, in the meta-GGA r²SCAN or LAK. With that density held, the empty levels are found at four special k-points. A line's energy is its level, plus the cost in total energy of the whole hole in the same functional, plus one constant for each method, which puts crystalline ZnO's highest peak at 537.6 eV, the median of seven published spectra, which span 1.1 eV. Lines are Gaussians, 1 eV wide at half height, and there are no vibrations or excitations of a second electron. Everything is for 528 to 548 eV. The edge is where the cross-section first reaches 0.25 Mb, the mean energy is weighted by it, and a peak is a maximum that stands out by 3% of the highest. An initial-state shift is the depth of r²SCAN's 1s level with no hole, less the mean in the perfect cell. For that, the levels of the half of the atoms that lie furthest from the defect are aligned with the perfect cell's. The O is the hydroxyl's, or at a vacancy the one within 4 Å whose level the vacancy changes most, up or down. It's compared with the O at the same site of the perfect film. A film's spectrum would be the mean over all its O. The initial-state shifts aren't corrected for the charged defect's periodic images or background. In, Ga and Zn count as bonded to O within 2.65, 2.35 and 2.5 Å, and to H within 2.45, 2.2 and 2.25, and H to O within 1.3.", "film's_making": "The film is modelled by 8 cubic, periodic and stoichiometric cells of 174 atoms, with no surface and no hydrogen of their own. A learned potential cooled each from a melt, at 10 K/ps from 1,900 to 700 K, at no pressure. r²SCAN relaxed the cells to zero pressure, though a cube keeps a shear stress of about 1 GPa, and aged them: it put a vacancy (neutral, and +2) or a proton at each O, or a hydride beside each metal atom, relaxed, undid that and relaxed again, and kept any form that was over 0.04 eV lower with no O–O or metal–metal bond. A wider search can still find lower ones. A sputtered or ALD film isn't made so, and its structure may differ.", "known_errors": "At three sites in r²SCAN with a whole hole, a 3×3×3 mesh in place of the four k-points changed the cross-section by 1% on average, and moved the edge and peaks by at most 0.1 eV, though a faint peak can come or go. No larger cell was tried, and no second code has repeated a spectrum.", "lab_check": "Six measured peaks of crystalline β-Ga₂O₃, In₂O₃ and Mg(OH)₂ were compared with our nearest ones. On the scale that we had fixed beforehand, from the highest peaks of ZnO and MgO, r²SCAN's with a whole hole were 1.0 eV off on average, or 30% of the peaks' spacing, which misses our bar of 15%. That matched different peaks of MgO, so after seeing the spectra we set the scale here on ZnO alone. On it the miss is 0.5 eV (15%) with a whole hole in either functional, which is no fresh test. Half a hole does as well on the oxides, but gives no separate first peak in the hydroxide. The heights weren't checked, and we found no measured spectrum of a film like these or of a defect.", "series": "O K edges: oxygen vacancies in amorphous In–Ga–Zn oxide (In:Ga:Zn = 3:2:1)", "cell": {"name": "cell 5, site 110", "atoms_with_no_defect": "In36 Ga24 Zn12 O102", "side_Å": 12.98, "film's_density_g/cm³": 6.15}, "charge": "+2", "metals_about_the_vacant_site_in_the_perfect_film": "InGaZn", "atoms_within_4_Å_of_the_defect_or_described_below,_by_their_numbers_in_this_cell,_xyz_in_Å": "the vacant site: 0.00 0.00 0.00; In 25: -1.34 -1.49 -1.01; O 86: -0.42 2.38 0.43; Ga 58: 0.82 2.20 -0.87; Zn 63: -1.12 1.38 2.02; Zn 64: 1.89 -1.82 0.80; O 72: -0.14 -2.82 0.13; O 107: 1.94 -1.70 -1.21; O 157: 2.42 1.45 -0.35; O 81: -2.44 0.22 -1.46; O 144: -1.58 -0.39 2.59; O 95: 0.99 -1.76 2.55; O 124: -0.54 -1.05 -3.05; O 127: 1.61 1.26 2.60; O 150: 0.00 2.28 -2.53; In 22: -1.21 -2.42 2.17; O 100: -2.80 -2.21 0.62; Zn 69: 3.20 1.01 1.52; In 8: 3.54 -0.25 -1.16; O 78: -2.92 2.08 1.44; O 153: 3.63 -0.91 1.00; Ga 50: 1.37 -0.25 3.62; O 126: 2.58 0.29 -3.00", "O": "atom 86", "is": "the most changed O within 4 Å", "neighbours_(and_how_many_O_each_metal_has)": "Ga at 1.81 Å (4 O), Zn at 2.00 Å (4 O), In at 2.08 Å (5 O)", "from_the_defect_Å": 2.46, "in_the_perfect_film": "Ga at 1.86 Å (4 O), Zn at 1.99 Å (4 O), In at 2.04 Å (4 O)", "moved_from_there_Å": 0.34, "initial-state_shift_in_r²SCAN_eV": 0.38, "of_which_the_change_from_the_perfect_film_eV": 0.38, "absorption_in_the_perfect_film": {"cross-section_in_Mb_at_every_0.5_eV_from_528_eV": {"r²SCAN, whole hole": "0.00 0.00 0.00 0.00 0.01 0.07 0.20 0.36 0.49 0.52 0.52 0.58 0.69 0.85 0.91 0.71 0.59 0.65 0.73 0.81 0.87 0.80 0.72 0.69 0.58 0.47 0.43 0.42 0.41 0.40 0.41 0.43 0.47 0.48 0.42 0.36 0.37 0.41 0.41 0.39 0.37", "r²SCAN, half a hole": "0.00 0.00 0.00 0.00 0.02 0.08 0.19 0.37 0.54 0.60 0.63 0.61 0.66 0.84 0.85 0.69 0.63 0.68 0.85 1.06 1.04 0.92 0.92 0.89 0.75 0.60 0.55 0.53 0.50 0.51 0.52 0.55 0.58 0.54 0.46 0.44 0.46 0.49 0.48 0.45 0.43", "LAK, whole hole": "0.00 0.00 0.00 0.00 0.02 0.10 0.23 0.37 0.48 0.50 0.50 0.58 0.71 0.87 0.87 0.64 0.56 0.64 0.71 0.79 0.84 0.76 0.68 0.66 0.56 0.46 0.41 0.41 0.40 0.39 0.40 0.42 0.45 0.45 0.41 0.37 0.38 0.40 0.40 0.38 0.35"}, "peaks_in_eV_(and_Mb)": {"r²SCAN, whole hole": "534.9 (0.92), 538.0 (0.87), 544.3 (0.48), 546.7 (0.41)", "r²SCAN, half a hole": "534.7 (0.88), 537.7 (1.08), 544.0 (0.58), 546.6 (0.49)", "LAK, whole hole": "534.7 (0.91), 537.9 (0.84), 544.2 (0.46), 546.6 (0.41)"}, "edge_eV": {"r²SCAN, whole hole": 531.16, "r²SCAN, half a hole": 531.2, "LAK, whole hole": 531.07}, "mean_energy_eV": {"r²SCAN, whole hole": 538.73, "r²SCAN, half a hole": 538.97, "LAK, whole hole": 538.68}}, "absorption_with_the_defect": {"cross-section_in_Mb_at_every_0.5_eV_from_528_eV": {"r²SCAN, whole hole": "0.00 0.00 0.00 0.00 0.00 0.02 0.08 0.22 0.48 0.69 0.75 0.77 0.77 0.79 0.81 0.79 0.79 0.76 0.64 0.57 0.64 0.72 0.66 0.59 0.57 0.54 0.46 0.43 0.43 0.39 0.35 0.35 0.36 0.37 0.39 0.38 0.35 0.38 0.41 0.41 0.40", "r²SCAN, half a hole": "0.00 0.00 0.00 0.00 0.01 0.04 0.11 0.26 0.45 0.59 0.70 0.79 0.86 0.91 0.86 0.76 0.80 0.87 0.80 0.78 0.89 0.88 0.76 0.74 0.74 0.65 0.58 0.57 0.52 0.46 0.45 0.45 0.45 0.47 0.46 0.41 0.41 0.45 0.45 0.45 0.45", "LAK, whole hole": "0.00 0.00 0.00 0.00 0.00 0.03 0.11 0.30 0.56 0.70 0.73 0.74 0.76 0.79 0.79 0.76 0.75 0.70 0.60 0.56 0.64 0.71 0.64 0.56 0.54 0.50 0.43 0.40 0.40 0.37 0.34 0.34 0.36 0.37 0.38 0.38 0.36 0.39 0.40 0.41 0.40"}, "peaks_in_eV_(and_Mb)": {"r²SCAN, whole hole": "535.0 (0.81), 538.5 (0.72), 545.1 (0.39)", "r²SCAN, half a hole": "534.6 (0.91), 536.5 (0.87), 538.2 (0.91)", "LAK, whole hole": "534.7 (0.80), 538.5 (0.71)"}, "edge_eV": {"r²SCAN, whole hole": 531.56, "r²SCAN, half a hole": 531.46, "LAK, whole hole": 531.41}, "mean_energy_eV": {"r²SCAN, whole hole": 538.57, "r²SCAN, half a hole": 538.8, "LAK, whole hole": 538.5}}, "change_from_the_perfect_film_eV": {"edge": {"r²SCAN, whole hole": 0.4, "r²SCAN, half a hole": 0.26, "LAK, whole hole": 0.34}, "mean energy": {"r²SCAN, whole hole": -0.16, "r²SCAN, half a hole": -0.18, "LAK, whole hole": -0.17}}, "run_times": ["r²SCAN ground state, with core levels and field gradients, in VASP, 2 runs (173 to 174 atoms): 596 to 736 s each on 16 vCPUs (Intel Xeon).", "r²SCAN single point with a core hole, and its absorption at that density, in VASP, 2 runs (173 to 174 atoms): 2,447 to 2,479 s each on 16 vCPUs (AMD EPYC, Intel Xeon).", "r²SCAN single point with half a core hole, and its absorption at that density, in VASP, 2 runs (173 to 174 atoms): 2,838 to 3,188 s each on 16 vCPUs (AMD EPYC, Intel Xeon).", "LAK single point with a core hole, and its absorption at that density, in VASP, 2 runs (173 to 174 atoms): 2,346 to 2,917 s each on 16 vCPUs (AMD EPYC, Intel Xeon).", "LAK ground state, with core levels and field gradients, in VASP, 2 runs (173 to 174 atoms): 724 to 1,084 s each on 16 vCPUs (AMD EPYC, Intel Xeon)."]}